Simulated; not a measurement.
{"formula": "Sr3LaMg8", "space_group": "R3m", "property": "plasma frequency and Fermi velocity", "method": {"name": "r²SCAN", "program": "The DFT code and BoltzTraP2 26.3.1", "known_error": "In our tests on 28 metals, its plasma frequencies missed the measured ones by 13% in the median and were mostly too high, most of all in the magnets Fe and FeSn, at 1.7 and 2.6 times the measured."}, "notes": ["BoltzTraP2 interpolated the bands from 1248 irreducible k-points. The sums over the Fermi surface are at 300 K, without spin–orbit coupling. The plasma frequency is Drude's, unscreened. All electrons are taken to have one mean free path λ, which isn't calculated. Correlations that make electrons heavier are left out."], "structure": {"cell": {"a": 6.375, "c": 31.268}, "sites": [["Sr", "3a", 0, 0, 0], ["Sr", "3a", 0, 0, 0.126], ["Sr", "3a", 0, 0, 0.5017], ["La", "3a", 0, 0, 0.6258], ["Mg", "3a", 0, 0, 0.3129], ["Mg", "3a", 0, 0, 0.8131], ["Mg", "9b", 0.167, 0.833, 0.8981], ["Mg", "9b", 0.1681, 0.8319, 0.3955]], "relaxed_in": "r²SCAN", "starting_structure": "a calculated one from the Alexandria database"}, "values": {"plasma_frequency_eV": 3.02, "rms_fermi_velocity_1e5_m_per_s": 3.75, "resistivity_times_mean_free_path_1e-16_ohm_m2": 21.7, "lowest_plasma_frequency_eV": 2.89, "highest_plasma_frequency_eV": 3.09, "resistivity_times_mean_free_path_along_best_axis_1e-16_ohm_m2": 20.5, "resistivity_times_mean_free_path_along_worst_axis_1e-16_ohm_m2": 24.8}, "ground_state": {"method": "r²SCAN", "program": "dft", "energy_above_hull_meV_per_atom": 11, "magnetic_order": "none"}, "notes_on_the_results": {"notes": ["The plasma frequency is 3.09 eV in the ab plane and 2.89 along c, with a root mean square of 3.02. On their own k-mesh, these sums have 0.76 states per eV and atom at the Fermi level.", "The resistivity times λ is 20.5 × 10⁻¹⁶ Ω m² in the ab plane and 24.8 along c, with a harmonic mean of 21.7."]}, "run_times": {"this_property": ["r²SCAN single point with band energies (12 atoms, 108 k-points, bands at 32 k-points): 24 s on 4 vCPUs (AMD EPYC).", "r²SCAN single point with band energies, 8 runs (12 atoms, 108 k-points): from 16 s (bands at 88 k-points) to 63 s (bands at 1,248 k-points) on 16 vCPUs (AMD EPYC), summing to 4.4 min.", "BoltzTraP2, band interpolation and Boltzmann transport, 5 runs (12 atoms): from 2 s (9 bands, 88 irreducible k-points) to 10 s (9 bands, 1,248 irreducible k-points) on 4 vCPUs (Intel Xeon), summing to 22 s.", "Together these used 73 vCPU-minutes."]}}